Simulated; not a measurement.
{"material": "amorphous SiO₂/largely crystalline HfO₂ with an oxide layer of 75% Y and 25% Ga", "family": "dipole layers between amorphous silica and largely crystalline hafnia", "design": {"dopant": "Ga", "codopant": "Y", "share": 75}, "added_cations_1e14_per_cm2": {"Ga": 1.81, "Y": 5.44}, "method": "Learned potentials made this structure. NEP89 quenched the two films, and PET-MAD relaxed them, and then, with every mass set to 25 u, melted the middle of the stack at 5000 K, held it at 3200 K for 4.5 ps, cooled it to 1400 K in 9 ps and then to 100 K, and relaxed it. r²SCAN at 500 eV (PAW, Γ point, dipole correction) then relaxed it for up to 12 steps, towards 0.12 eV/Å. Atoms tagged 0 stayed where the potentials put them, and those tagged 2 moved as one body. The undoped stacks' and crystalline oxides' values were calculated beforehand in the DFT code, with the same PAW files. A threshold shift is the vacuum step of a blank, which is the same stack with a layer of HfO₂, less this stack's.", "check_against_measurements": "This method missed its check: for six elements, differences between mean shifts were 0.32 V off, where 0.25 was allowed and predicting no change gives 0.44. That supports a large change's direction, and not its size. The other quantities are unchecked. No measured shift was compared for Ga. Measured with Y alone, in other stacks: −0.14 V for 0.1 nm of its oxide, and −0.22 V for 0.7 nm (Zheng et al., IEEE Transactions on Electron Devices, 2022).", "limits": "There is no silicon channel, gate metal or fixed charge, and the layer was put at the interface by hand. The potentials have no explicit long-range electrostatics. PET-MAD's energies favour large dipoles more than r²SCAN's do, so it probably exaggerates differences between layers. The slab's free faces can set its gap. The melt's height is fixed by an assumed volume for each oxide, which the added thickness mostly repeats.", "note": "This is one small glass. Its step scatters from glass to glass by 0.6 to 1.2 V, depending on the layer, so only the mean of many is a prediction. A state's shares are as the DFT code divides it among the atoms, and another division would give other shares.", "zero_of_the_shifts": "The blank only adds HfO₂ to HfO₂, which should shift nothing, yet its vacuum step lies 0.26 ± 0.05 V from that of the stack with no layer, for an unknown cause. So the zero of these shifts is unsure by about that much, and those from the blank were mostly more negative than the measured ones. This layer's mean shift is negative from the blank and positive from the stack with no layer, so the calculation doesn't show which way it moves a threshold.", "threshold_shift_of_all_cells_V": {"mean": -0.229, "standard_error": 0.067, "cells": 128, "mean_from_the_stack_with_no_layer": 0.036}, "r2SCAN": {"vacuum_step_hafnia_less_silica_eV": -2.101, "slab_gap_eV": 3.471, "highest_filled_state_shares": {"O": 0.95, "Si": 0.02, "Hf": 0.0, "Y": 0.03, "Ga": 0.0}, "lowest_empty_state_shares": {"O": 0.55, "Si": 0.03, "Hf": 0.08, "Y": 0.04, "Ga": 0.31}, "threshold_shift_V": 0.271, "largest_force_left_eV_per_angstrom": 0.056, "dopants": {"Ga": {"effective_coordination_number": 3.41, "oxygen_bond_angstrom": 1.814, "share_of_its_oxygens_on_Si": 0.43, "share_of_its_oxygens_on_Hf": 0.57}, "Y": {"effective_coordination_number": 5.08, "oxygen_bond_angstrom": 2.234, "share_of_its_oxygens_on_Si": 0.52, "share_of_its_oxygens_on_Hf": 0.62}}, "Si_O_Si_bridges": 39, "oxygens_on_one_Si": 18, "O_O_bonds": 0}, "structure_from_the_learned_potentials": {"cell_angstrom": [10.5, 10.5, 29.0], "elements": "O O Si O O Si O O O O Si Si O Si O O Si Si Si O Si O O O Si Si O O O O Si Si O O O O Si O O O O O Si O Si Si O Si O O O O Si O O O O O O O O Si O Si Si Si O O Si O O O O O Hf O O O O O O Hf Hf Hf Hf O Hf Hf O O O O O O O Hf O Hf O O O O O O Hf O Hf Hf O O Hf O Hf O O O O O Hf Hf Hf O O Hf O O O Hf O O O Hf Hf O O Hf O O O O Hf Hf O O O Y Y O O Ga O O O Y Y O O Y Ga Y O O O O", "tags": "10011100110111100111001010010100011010000001010000110001011001111111010121122121211112211111222221211221122211222122111111112222111221221211222211111111111111111111", "positions_angstrom": [[0.282, 6.186, 12.262], [4.109, 6.675, 7.368], [1.584, 4.051, 7.892], [8.799, 7.741, 12.213], [6.718, 4.509, 11.065], [2.874, 3.451, 10.382], [2.352, 7.379, 5.615], [8.678, 5.124, 7.508], [3.432, 2.098, 9.783], [8.752, 3.464, 9.606], [1.629, 8.667, 6.336], [6.701, 7.466, 15.689], [1.744, 9.681, 10.604], [1.551, 8.351, 9.634], [3.634, 8.722, 12.22], [1.655, 8.47, 7.962], [7.398, 9.168, 8.424], [3.702, 1.757, 13.775], [6.961, 0.495, 10.708], [3.727, 7.614, 17.988], [3.836, 0.393, 6.193], [2.869, 3.189, 7.424], [3.406, 6.303, 12.828], [0.127, 3.354, 7.727], [3.725, 7.284, 11.489], [7.943, 5.652, 6.144], [7.91, 9.407, 5.324], [0.094, 7.783, 10.046], [6.96, 10.434, 7.504], [2.674, 7.27, 10.245], [5.672, 6.67, 7.788], [6.789, 10.482, 5.884], [5.194, 10.15, 5.643], [4.127, 10.16, 10.189], [3.086, 0.802, 12.517], [5.534, 3.272, 6.55], [9.801, 6.972, 11.205], [0.074, 8.82, 5.848], [6.182, 8.06, 8.484], [6.534, 6.389, 6.457], [7.602, 4.289, 5.272], [2.514, 9.981, 5.941], [3.943, 3.288, 6.194], [5.976, 1.311, 9.653], [9.007, 8.393, 6.05], [3.121, 10.088, 11.451], [3.984, 0.674, 7.799], [2.973, 6.073, 6.362], [8.116, 2.613, 7.175], [3.692, 1.853, 5.439], [2.053, 3.169, 11.697], [1.835, 4.286, 9.456], [9.042, 3.619, 8.023], [3.614, 4.779, 5.54], [7.008, 1.477, 5.239], [5.181, 6.748, 10.986], [8.846, 6.849, 5.498], [4.143, 4.45, 10.613], [8.806, 4.058, 12.396], [8.65, 8.45, 7.649], [5.913, 5.393, 8.756], [4.442, 0.959, 9.303], [7.894, 1.544, 11.473], [8.356, 4.4, 10.872], [7.83, 3.478, 16.406], [5.501, 5.257, 10.332], [7.966, 4.192, 14.975], [8.047, 7.296, 14.84], [7.038, 2.917, 6.009], [7.775, 9.828, 9.834], [1.665, 5.462, 7.113], [6.704, 8.877, 16.515], [0.357, 5.871, 23.754], [1.337, 9.343, 19.832], [2.468, 4.068, 19.61], [7.998, 7.612, 21.746], [5.277, 0.617, 21.941], [9.134, 2.457, 20.013], [8.042, 2.361, 23.7], [1.498, 2.314, 16.388], [0.352, 2.371, 23.76], [8.063, 0.075, 16.323], [2.482, 7.613, 19.596], [10.376, 9.222, 18.203], [4.835, 5.866, 17.98], [0.35, 9.374, 23.761], [6.75, 4.112, 23.327], [7.788, 7.742, 19.709], [1.209, 5.813, 19.958], [7.68, 0.271, 14.376], [3.771, 5.814, 19.954], [6.128, 7.138, 18.911], [7.998, 4.11, 21.742], [8.042, 9.357, 23.706], [5.277, 4.117, 21.937], [1.5, 7.622, 23.332], [0.027, 0.619, 21.944], [2.496, 0.524, 19.613], [2.747, 7.628, 21.745], [3.907, 2.457, 20.071], [8.911, 5.86, 10.425], [7.997, 0.609, 21.748], [5.277, 7.62, 21.939], [9.653, 9.476, 16.317], [5.263, 2.44, 18.366], [0.025, 7.622, 21.945], [4.162, 2.368, 22.227], [6.748, 7.612, 23.33], [6.607, 2.25, 19.874], [6.114, 6.197, 16.445], [1.498, 0.622, 23.335], [8.047, 5.856, 23.701], [9.413, 2.366, 22.229], [3.862, 0.831, 17.978], [5.601, 2.365, 23.754], [2.793, 9.373, 23.705], [0.978, 4.433, 17.785], [8.652, 4.186, 17.746], [7.752, 3.974, 19.699], [2.154, 4.152, 16.025], [10.337, 5.95, 18.504], [3.614, 3.982, 17.836], [1.418, 2.296, 19.528], [7.808, 0.602, 19.658], [2.748, 4.12, 21.741], [2.798, 5.872, 23.696], [2.795, 2.375, 23.703], [9.415, 5.866, 22.228], [3.853, 9.395, 20.06], [5.98, 4.441, 18.946], [6.298, 3.111, 16.742], [9.411, 9.369, 22.232], [6.746, 0.612, 23.332], [9.198, 9.324, 20.083], [5.604, 5.866, 23.751], [4.165, 5.869, 22.223], [8.885, 5.776, 20.043], [0.027, 4.117, 21.943], [9.028, 7.533, 18.148], [6.685, 9.453, 19.864], [1.502, 4.119, 23.33], [4.16, 9.369, 22.23], [5.6, 9.365, 23.758], [2.748, 0.626, 21.748], [1.043, 7.48, 18.042], [5.231, 9.29, 18.274], [7.326, 2.303, 13.358], [5.202, 2.211, 13.441], [8.697, 2.09, 16.252], [4.196, 6.638, 14.456], [3.582, 0.715, 15.054], [3.502, 5.733, 15.791], [0.707, 4.942, 14.872], [9.223, 5.683, 13.939], [10.391, 2.307, 17.908], [1.412, 0.099, 17.722], [6.214, 10.129, 11.844], [7.292, 8.959, 13.158], [2.588, 0.861, 16.517], [1.771, 4.756, 12.922], [5.594, 7.742, 14.411], [6.573, 0.679, 17.887], [2.895, 3.173, 14.284], [9.182, 0.484, 18.217]]}, "structure_after_r2SCAN": {"cell_angstrom": [10.5, 10.5, 29.0], "elements": "O O Si O O Si O O O O Si Si O Si O O Si Si Si O Si O O O Si Si O O O O Si Si O O O O Si O O O O O Si O Si Si O Si O O O O Si O O O O O O O O Si O Si Si Si O O Si O O O O O Hf O O O O O O Hf Hf Hf Hf O Hf Hf O O O O O O O Hf O Hf O O O O O O Hf O Hf Hf O O Hf O Hf O O O O O Hf Hf Hf O O Hf O O O Hf O O O Hf Hf O O Hf O O O O Hf Hf O O O Y Y O O Ga O O O Y Y O O Y Ga Y O O O O", "tags": "10011100110111100111001010010100011010000001010000110001011001111111010121122121211112211111222221211221122211222122111111112222111221221211222211111111111111111111", "positions_angstrom": [[0.224, 6.034, 12.296], [4.109, 6.675, 7.368], [1.584, 4.051, 7.892], [8.828, 7.722, 12.165], [6.671, 4.408, 11.047], [2.88, 3.455, 10.369], [2.352, 7.379, 5.615], [8.678, 5.124, 7.508], [3.504, 2.138, 9.77], [8.736, 3.396, 9.594], [1.629, 8.667, 6.336], [6.541, 7.189, 15.597], [1.673, 9.548, 10.608], [1.544, 8.24, 9.609], [3.61, 8.638, 12.198], [1.655, 8.47, 7.962], [7.398, 9.168, 8.424], [3.606, 1.528, 13.777], [6.95, 0.415, 10.695], [3.479, 7.264, 17.88], [3.836, 0.393, 6.193], [2.869, 3.189, 7.424], [3.334, 6.198, 12.785], [0.127, 3.354, 7.727], [3.717, 7.198, 11.48], [7.943, 5.652, 6.144], [7.91, 9.407, 5.324], [0.129, 7.574, 10.021], [6.96, 10.434, 7.504], [2.723, 7.2, 10.192], [5.672, 6.67, 7.788], [6.789, 10.482, 5.884], [5.194, 10.15, 5.643], [4.036, 10.142, 10.171], [2.953, 0.677, 12.497], [5.534, 3.272, 6.55], [9.793, 6.854, 11.213], [0.074, 8.82, 5.848], [6.182, 8.06, 8.484], [6.534, 6.389, 6.457], [7.602, 4.289, 5.272], [2.514, 9.981, 5.941], [3.943, 3.288, 6.194], [5.972, 1.221, 9.646], [9.007, 8.393, 6.05], [3.044, 9.979, 11.426], [3.984, 0.674, 7.799], [2.973, 6.073, 6.362], [8.116, 2.613, 7.175], [3.692, 1.853, 5.439], [2.077, 3.119, 11.68], [1.821, 4.273, 9.458], [9.042, 3.619, 8.023], [3.614, 4.779, 5.54], [7.008, 1.477, 5.239], [5.226, 6.716, 11.048], [8.846, 6.849, 5.498], [4.106, 4.501, 10.608], [8.748, 3.89, 12.39], [8.65, 8.45, 7.649], [5.913, 5.393, 8.756], [4.428, 0.932, 9.307], [7.855, 1.464, 11.482], [8.306, 4.278, 10.88], [7.634, 3.195, 16.347], [5.503, 5.237, 10.329], [7.816, 3.95, 14.947], [7.879, 7.012, 14.75], [7.038, 2.917, 6.009], [7.808, 9.788, 9.836], [1.665, 5.462, 7.113], [6.549, 8.551, 16.494], [0.056, 5.501, 23.651], [1.071, 8.988, 19.727], [2.21, 3.706, 19.508], [7.696, 7.242, 21.642], [4.976, 0.247, 21.837], [8.86, 2.088, 19.917], [7.741, 1.991, 23.596], [1.26, 1.969, 16.28], [0.051, 2.001, 23.656], [7.843, -0.252, 16.235], [2.228, 7.257, 19.488], [10.129, 8.854, 18.094], [4.608, 5.525, 17.873], [0.049, 9.004, 23.657], [6.449, 3.742, 23.224], [7.537, 7.384, 19.599], [0.935, 5.459, 19.9], [7.503, -0.04, 14.309], [3.501, 5.456, 19.835], [5.874, 6.793, 18.798], [7.696, 3.74, 21.638], [7.741, 8.988, 23.602], [4.976, 3.747, 21.834], [1.198, 7.252, 23.228], [-0.274, 0.249, 21.84], [2.237, 0.16, 19.506], [2.446, 7.258, 21.641], [3.645, 2.108, 19.966], [8.844, 5.759, 10.484], [7.696, 0.239, 21.644], [4.976, 7.25, 21.836], [9.447, 9.158, 16.216], [5.026, 2.092, 18.263], [-0.276, 7.252, 21.841], [3.86, 1.998, 22.123], [6.447, 7.243, 23.227], [6.342, 1.902, 19.782], [5.856, 5.925, 16.297], [1.196, 0.252, 23.231], [7.746, 5.486, 23.597], [9.112, 1.996, 22.125], [3.616, 0.474, 17.896], [5.3, 1.995, 23.651], [2.492, 9.003, 23.601], [0.771, 4.056, 17.758], [8.454, 3.868, 17.687], [7.497, 3.619, 19.606], [1.974, 3.808, 15.984], [10.099, 5.577, 18.436], [3.386, 3.628, 17.728], [1.161, 1.923, 19.446], [7.541, 0.252, 19.55], [2.447, 3.75, 21.638], [2.497, 5.502, 23.592], [2.494, 2.005, 23.6], [9.114, 5.496, 22.125], [3.585, 9.022, 19.958], [5.727, 4.108, 18.879], [6.102, 2.842, 16.691], [9.11, 8.999, 22.128], [6.445, 0.242, 23.228], [8.928, 8.958, 19.98], [5.303, 5.496, 23.648], [3.864, 5.499, 22.119], [8.616, 5.426, 19.958], [-0.274, 3.747, 21.84], [8.788, 7.163, 18.044], [6.427, 9.098, 19.747], [1.201, 3.75, 23.226], [3.859, 8.999, 22.126], [5.299, 8.995, 23.654], [2.447, 0.256, 21.644], [0.801, 7.106, 17.95], [4.978, 8.944, 18.173], [7.242, 2.056, 13.391], [5.113, 1.981, 13.485], [8.462, 1.785, 16.167], [4.104, 6.376, 14.455], [3.464, 0.449, 15.024], [3.279, 5.428, 15.68], [0.544, 4.657, 14.865], [9.139, 5.431, 13.926], [10.17, 1.934, 17.811], [1.17, -0.245, 17.62], [6.165, 10.028, 11.783], [7.142, 8.7, 13.015], [2.358, 0.521, 16.414], [1.728, 4.636, 12.955], [5.442, 7.545, 14.346], [6.316, 0.361, 17.786], [2.783, 2.914, 14.295], [8.94, 0.125, 18.13]]}, "run_times": ["melt and quench of 2 cells with the learned potential PET-MAD, 64 runs (164 atoms): 2,831 to 5,038 s each on 4 vCPUs (AMD EPYC, Intel Xeon).", "r²SCAN relaxation, 128 runs (164 atoms): 103 to 878 s each on 16 vCPUs (AMD EPYC, Intel Xeon).", "HSE06 single point, 4 runs (164 atoms): 434 to 702 s each on 16 vCPUs (AMD EPYC, Intel Xeon)."]}